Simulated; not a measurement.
{"formula": "YCu6Al6", "space_group": "Immm", "property": "orbital make-up of the electronic states", "method": {"name": "r²SCAN, with Löwdin's projections of the states", "program": "our DFT code", "known_error": "In our tests on 61 crystals, our DFT code and VASP agreed within 0.05 eV on a centre and 1 point on a share nine times in ten, but another choice of orbitals often changes a share by 10 to 60% of itself, and typically moves a centre by 0.1 eV, or by 0.3 for an early metal's d and 0.7 for a metal's p."}, "notes": ["Our DFT code projects the states on free atoms' orbitals, made orthogonal by Löwdin's method, and our own script averages over energy, so counts and shares are approximate.", "A shell's centre is the mean energy of the middle 80% of its filled states, over all its element's atoms, and its marks are the means around their 10% and 90% points. Its count includes its share of the bonds, so a formally empty shell has one too.", "Energies are from the Fermi level, and states are counted down to −12 eV, or −17 for Y 4d and Al 3p. A shell may have gaps between its marks, so its centre is a mean and needn't be a level. Weight in a distant band can pull a mark far out, and the centre too.", "Densities of states are of both spins, and are converged to about 5%, except beside narrow peaks and in dips. Those at the Fermi level are averaged over about 0.1 eV, so beside a steep edge they take in its tail.", "The rest of the states lies in shells that aren't named, such as most elements' outer s, or in no orbital, as between the atoms. Most metals' empty p shells aren't projected on, so their neighbours' counts and shares take in part of that weight.", "The d shell of Y is wide enough to take in part of the neighbours' states, so its weight in the filled states and at the Fermi level can be too high."], "values": {"filled_shells": {"Y 4d": {"electrons_per_atom": 2.6, "centre_eV": -2.49, "lower_mark_eV": -6.3, "upper_mark_eV": -0.4}, "Cu 3d": {"electrons_per_atom": 9.7, "centre_eV": -3.73, "lower_mark_eV": -4.9, "upper_mark_eV": -2.6}, "Al 3p": {"electrons_per_atom": 2.4, "centre_eV": -3.82, "lower_mark_eV": -8.0, "upper_mark_eV": -0.8}}, "states_at_the_fermi_level_per_eV_per_atom": 0.23, "mean_states_per_eV_per_atom_in_ranges_from_the_fermi_level": {"−1.5 to 0 eV": 0.38, "−0.3 to 0 eV": 0.25, "0 to 0.3 eV": 0.24, "0 to 1.5 eV": 0.24}, "shares_at_the_fermi_level_percent": {"Al 3p": 46, "Y 4d": 18, "Cu 3d": 15, "the rest": 21}, "states_at_the_fermi_level_per_eV_per_atom_of_its_element": {"Y 4d": 0.53, "Cu 3d": 0.077, "Al 3p": 0.23}}, "structure": {"cell": {"a": 5.001, "b": 8.54, "c": 8.684}, "sites": [["Y", "2a", 0, 0, 0], ["Cu", "4h", 0, 0.2694, 0.5], ["Cu", "8k", 0.25, 0.25, 0.25], ["Al", "4g", 0, 0.3461, 0], ["Al", "4i", 0, 0, 0.3493], ["Al", "4j", 0.5, 0, 0.2027]], "relaxed_in": "r²SCAN", "starting_structure": "a calculated one from the Materials Project"}, "ground_state": {"method": "r²SCAN", "program": "our DFT code", "energy_above_hull_meV_per_atom": 4, "magnetic_order": "none"}, "notes_on_the_results": {"notes": ["Within 1.5 eV of the Fermi level the density of states, per eV and atom and averaged over about 0.1 eV, is highest (0.52) at −1.20 eV. Within 1.5 eV of the Fermi level it is lowest (0.21) at +0.85 eV."]}, "run_times": {"this_property": ["Our DFT code, r²SCAN single point with density of states (13 atoms, 8×8×8 k-mesh, 15×15×15 k-mesh for the density of states): 40 s on 16 vCPUs (AMD EPYC)."]}}